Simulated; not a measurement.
{"formula": "CeIrH6", "space_group": "R-3m", "property": "Mössbauer parameters", "of": {"nucleus": "193Ir"}, "method": {"name": "r²SCAN", "program": "dft", "known_error": "These runs use the DFT code's usual PAW data, as the ground state did."}, "notes": ["The hyperfine field rests on the calculated magnetic order, leaves out its orbital and dipolar parts, which can be as large, and isn't given as a value. It has hardly been tested at this nucleus, and may be several times off.", "Spin–orbit coupling is left out, which can move the gradients at and beside Ce and Ir. In our tests it moved some heavy elements' by next to nothing, and Bi's in Bi₂Se₃ by over half.", "The gradients are those of the magnetic state, whose order, uneven filling of the orbitals or slight distortion can give a site a gradient or an asymmetry that the structure's symmetry forbids.", "The remaining notes are on the crystal's structure and ground state.", "r²SCAN leaves the 4f electron of trivalent Ce at the Fermi level, which can make an insulator a metal. A partly filled 4f shell has several states in r²SCAN, and a calculation can end in one that is up to 0.1 eV per atom above the lowest.", "r²SCAN can choose the wrong magnetic order, or give one to a crystal that really has none."], "caution": "The crystal's structure or ground state is in some doubt; see the notes after the results.", "values": {"sites": {"Ir": {"isomer_shift_mm_per_s": 0.82, "quadrupole_splitting_mm_per_s": -0.6, "Vzz_1e21_V_per_m2": -3.89, "asymmetry": 0, "Vzz_axis": "along c", "contact_hyperfine_field_T": null}}}, "structure": {"cell": {"a": 4.625, "c": 11.838}, "sites": [["Ce", "3a", 0, 0, 0], ["Ir", "3b", 0, 0, 0.5], ["H", "18h", 0.1609, 0.8391, 0.2433]], "relaxed_in": "r²SCAN", "starting_structure": "a calculated one from the Open Quantum Materials Database"}, "ground_state": {"method": "r²SCAN", "program": "dft", "energy_above_hull_meV_per_atom": 0, "magnetic_order": "ferromagnetic", "kind_of_order_is_decided_in_this_method": false}, "notes_on_the_results": {"notes": ["The parameters are for atoms at rest. Velocities are for the γ ray of 73 keV. The splitting has the sign of eQVzz, for the ground level's tabulated quadrupole moment Q of +751 mb (Stone, IAEA, INDC(NDS)-0833, 2021).", "At Ir the calculation gives a contact hyperfine field of −1.7 T, counted as positive along the crystal's net spin moment.", "By Löwdin's projections in the DFT code, Ir's d orbitals hold 7.95 electrons, and dxy + dx²−y² − (dxz + dyz)/2 − dz² is −0.06, with z along the axis of Vzz. These counts move charge from anions to cations, so they compare only between sites with like neighbours, and to about 0.03 electron. A positive imbalance makes Vzz more positive, but uneven p orbitals, which aren't counted, often outweigh it.", "The isomer shift is against Ir metal, from the density at the nucleus by a straight line that is fitted to the measured shifts of 7 sites. So few sites make the known error itself unsure, and five of them are complex ions, which we calculated in salts of our own choice.", "The remaining notes are on the crystal's structure and ground state.", "The magnetic order is undecided, since the lowest states are too close to rank with confidence.", "Beside the open 4f shell of trivalent Ce, the gap in r²SCAN usually opens at the 4f levels, and one of this size was typically a third of HSE06's in our tests."]}, "run_times": {"this_property": ["r²SCAN single point with electric field gradients (8 atoms, 8×8×8 k-mesh, spin-polarised): 17 s on 4 vCPUs (Intel Xeon).", "r²SCAN single point (8 atoms, 8×8×8 k-mesh, spin-polarised): 17 s on 4 vCPUs (AMD EPYC).", "Together these used 2.3 vCPU-minutes."]}}